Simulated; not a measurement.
{"material": "amorphous SiO₂/largely crystalline HfO₂ with an oxide layer of 50% Ga and 50% In", "family": "dipole layers between amorphous silica and largely crystalline hafnia", "design": {"dopant": "Ga", "codopant": "In", "share": 50}, "added_cations_1e14_per_cm2": {"Ga": 3.63, "In": 3.63}, "method": "Learned potentials made this structure. NEP89 quenched the two films, and PET-MAD relaxed them, and then, with every mass set to 25 u, melted the middle of the stack at 5000 K, held it at 3200 K for 4.5 ps, cooled it to 1400 K in 9 ps and then to 100 K, and relaxed it. r²SCAN at 500 eV (PAW, Γ point, dipole correction) then relaxed it for up to 12 steps, towards 0.12 eV/Å. Atoms tagged 0 stayed where the potentials put them, and those tagged 2 moved as one body. The undoped stacks' and crystalline oxides' values were calculated beforehand in the DFT code, with the same PAW files. A threshold shift is the vacuum step of a blank, which is the same stack with a layer of HfO₂, less this stack's.", "check_against_measurements": "This method missed its check: for six elements, differences between mean shifts were 0.32 V off, where 0.25 was allowed and predicting no change gives 0.44. That supports a large change's direction, and not its size. The other quantities are unchecked. No measured shift was compared for Ga. No measured shift was compared for In.", "limits": "There is no silicon channel, gate metal or fixed charge, and the layer was put at the interface by hand. The potentials have no explicit long-range electrostatics. PET-MAD's energies favour large dipoles more than r²SCAN's do, so it probably exaggerates differences between layers. The slab's free faces can set its gap. The melt's height is fixed by an assumed volume for each oxide, which the added thickness mostly repeats.", "note": "This is one small glass. Its step scatters from glass to glass by 0.6 to 1.2 V, depending on the layer, so only the mean of many is a prediction. A state's shares are as the DFT code divides it among the atoms, and another division would give other shares.", "zero_of_the_shifts": "The blank only adds HfO₂ to HfO₂, which should shift nothing, yet its vacuum step lies 0.26 ± 0.05 V from that of the stack with no layer, for an unknown cause. So the zero of these shifts is unsure by about that much, and those from the blank were mostly more negative than the measured ones. This layer's mean shift is negative from the blank and positive from the stack with no layer, so the calculation doesn't show which way it moves a threshold.", "threshold_shift_of_all_cells_V": {"mean": -0.091, "standard_error": 0.069, "cells": 128, "mean_from_the_stack_with_no_layer": 0.173}, "r2SCAN": {"vacuum_step_hafnia_less_silica_eV": -1.138, "slab_gap_eV": 2.879, "highest_filled_state_shares": {"O": 0.96, "Si": 0.0, "Hf": 0.0, "In": 0.02, "Ga": 0.02}, "lowest_empty_state_shares": {"O": 0.56, "Si": 0.04, "Hf": 0.01, "In": 0.29, "Ga": 0.09}, "threshold_shift_V": 0.39, "largest_force_left_eV_per_angstrom": 0.152, "dopants": {"Ga": {"effective_coordination_number": 3.95, "oxygen_bond_angstrom": 1.857, "share_of_its_oxygens_on_Si": 0.44, "share_of_its_oxygens_on_Hf": 0.38}, "In": {"effective_coordination_number": 3.99, "oxygen_bond_angstrom": 2.09, "share_of_its_oxygens_on_Si": 0.38, "share_of_its_oxygens_on_Hf": 0.38}}, "Si_O_Si_bridges": 43, "oxygens_on_one_Si": 10, "O_O_bonds": 0}, "structure_from_the_learned_potentials": {"cell_angstrom": [10.5, 10.5, 29.0], "elements": "O Si Si O Si Si O O O O O O O O Si Si O Si O O Si O Si O O O O O O O O O Si Si Si Si O Si O O O O O O O O O Si Si Si O O Si O Si Si Si O O Si O Si O O O O O O O O Si O O O O Hf O Hf Hf O O Hf O O Hf O O O O O O O O O Hf O O O O Hf Hf O Hf Hf Hf O O Hf O Hf O O Hf Hf Hf O Hf O Hf Hf O Hf O O O O O O O O O O O O Hf O O Hf O O Hf Hf O O O In O O O O In O O Ga O O In O O O Ga Ga In Ga", "tags": "00111101010010011110101010000111100000111001111110000100010111100000100121211221211121122222111212121221122221222221121211111112212111122221121211111111111111111111", "positions_angstrom": [[3.792, 8.636, 7.794], [7.759, 6.128, 6.061], [8.603, 1.036, 8.8], [7.716, 8.883, 10.879], [10.192, 8.875, 8.825], [1.737, 9.724, 11.115], [2.529, 9.743, 5.864], [6.629, 3.063, 9.794], [0.84, 8.974, 7.668], [9.603, 7.382, 9.108], [9.82, 1.981, 8.196], [0.315, 0.647, 6.176], [0.356, 9.159, 10.309], [5.934, 2.507, 5.77], [5.158, 8.145, 8.535], [6.012, 9.561, 14.29], [8.133, 3.346, 11.914], [3.069, 1.287, 9.233], [4.319, 6.741, 12.004], [5.305, 6.587, 8.152], [1.176, 1.654, 12.906], [7.894, 6.068, 7.672], [4.797, 5.367, 11.407], [7.062, 10.428, 5.724], [6.343, 0.443, 10.369], [6.581, 5.103, 5.612], [7.075, 1.338, 7.922], [5.059, 8.904, 5.487], [7.426, 7.683, 5.652], [5.235, 8.566, 10.1], [2.211, 8.549, 12.036], [5.81, 9.605, 12.646], [7.464, 4.153, 10.68], [0.003, 4.905, 6.199], [1.467, 10.311, 6.949], [2.9, 5.617, 5.994], [6.392, 8.9, 7.792], [5.436, 4.038, 6.078], [5.337, 2.119, 13.297], [4.105, 4.226, 12.323], [8.817, 1.392, 10.356], [0.161, 3.307, 6.046], [8.515, 2.015, 5.873], [6.392, 5.228, 11.235], [1.011, 0.31, 12.05], [2.267, 2.614, 9.692], [4.474, 2.08, 10.862], [9.062, 2.02, 11.832], [5.649, 1.745, 9.738], [7.073, 1.446, 6.304], [10.377, 5.223, 7.798], [4.625, 1.343, 8.502], [3.629, 8.592, 6.158], [8.666, 4.904, 9.855], [6.535, 8.962, 6.153], [9.963, 1.967, 6.576], [4.356, 5.309, 8.417], [2.639, 2.284, 12.765], [9.2, 5.596, 5.478], [4.182, 2.613, 12.364], [2.856, 10.479, 10.238], [6.252, 9.467, 11.063], [9.039, 9.986, 8.517], [1.372, 5.433, 5.526], [4.016, 4.548, 5.406], [2.956, 5.472, 7.619], [5.168, 4.098, 7.693], [2.117, 0.875, 8.023], [0.139, 2.666, 12.033], [3.246, 7.139, 5.586], [9.157, 5.873, 8.651], [8.804, 0.899, 12.935], [4.371, 7.482, 23.594], [3.99, 1.152, 18.87], [0.874, 10.296, 23.549], [5.99, 10.403, 19.341], [7.428, 6.896, 16.95], [0.873, 3.677, 22.059], [4.374, 8.928, 22.072], [2.48, 9.115, 17.783], [6.126, 5.092, 21.577], [2.468, 4.838, 19.45], [8.919, 6.224, 15.127], [1.853, 5.852, 13.597], [4.373, 3.676, 22.061], [0.887, 3.773, 19.93], [7.342, 8.965, 19.942], [6.125, 10.342, 21.587], [0.872, 5.042, 23.534], [7.871, 10.296, 23.548], [7.875, 5.043, 23.534], [2.624, 5.09, 21.578], [6.255, 5.47, 14.934], [8.52, 6.437, 12.523], [4.181, 8.421, 16.876], [7.871, 2.238, 23.59], [7.194, 8.394, 14.554], [7.871, 7.483, 23.592], [7.569, 2.872, 15.67], [6.122, 6.338, 23.164], [8.821, 8.161, 16.163], [4.371, 2.236, 23.592], [0.873, 8.93, 22.074], [7.781, 4.805, 16.418], [4.806, 2.904, 18.162], [2.624, 2.562, 21.776], [9.623, 7.815, 21.782], [7.873, 8.929, 22.072], [9.622, 10.342, 21.592], [6.839, 7.383, 18.776], [6.122, 7.815, 21.781], [2.622, 10.343, 21.589], [9.622, 6.337, 23.164], [9.621, 1.095, 23.173], [2.623, 6.338, 23.164], [4.676, 9.165, 15.095], [9.66, 1.373, 19.883], [0.873, 2.238, 23.588], [0.678, 8.021, 18.246], [6.122, 1.091, 23.17], [1.367, 5.994, 10.868], [9.553, 4.881, 19.348], [6.303, 1.589, 18.103], [0.97, 6.2, 18.968], [1.004, 9.004, 19.967], [9.237, 8.316, 18.102], [5.957, 9.233, 17.721], [9.622, 2.563, 21.778], [4.377, 10.294, 23.546], [4.191, 3.79, 19.924], [4.374, 5.042, 23.534], [0.958, 1.114, 19.237], [6.182, 4.496, 17.621], [8.04, 6.085, 19.574], [4.64, 5.352, 16.4], [9.624, 5.09, 21.576], [6.121, 2.563, 21.777], [7.872, 3.677, 22.059], [2.624, 7.816, 21.782], [4.358, 9.294, 19.959], [2.546, 10.387, 19.471], [2.623, 1.093, 23.171], [9.101, 10.202, 15.854], [0.873, 7.482, 23.593], [10.027, 8.722, 13.71], [0.348, 6.756, 14.409], [8.479, 0.517, 18.683], [0.339, 7.76, 16.217], [6.51, 0.458, 15.05], [9.427, 4.546, 17.422], [1.596, 4.079, 10.76], [4.073, 5.046, 9.962], [0.676, 1.304, 14.377], [9.84, 0.04, 14.203], [3.253, 4.445, 17.657], [3.512, 6.844, 15.899], [9.279, 8.187, 11.838], [4.66, 3.092, 16.058], [8.58, 3.183, 19.777], [4.95, 6.82, 17.991], [7.402, 6.562, 13.936], [2.485, 6.778, 12.163], [7.844, 1.06, 16.774], [5.911, 2.271, 14.973]]}, "structure_after_r2SCAN": {"cell_angstrom": [10.5, 10.5, 29.0], "elements": "O Si Si O Si Si O O O O O O O O Si Si O Si O O Si O Si O O O O O O O O O Si Si Si Si O Si O O O O O O O O O Si Si Si O O Si O Si Si Si O O Si O Si O O O O O O O O Si O O O O Hf O Hf Hf O O Hf O O Hf O O O O O O O O O Hf O O O O Hf Hf O Hf Hf Hf O O Hf O Hf O O Hf Hf Hf O Hf O Hf Hf O Hf O O O O O O O O O O O O Hf O O Hf O O Hf Hf O O O In O O O O In O O Ga O O In O O O Ga Ga In Ga", "tags": "00111101010010011110101010000111100000111001111110000100010111100000100121211221211121122222111212121221122221222221121211111112212111122221121211111111111111111111", "positions_angstrom": [[3.792, 8.636, 7.794], [7.759, 6.128, 6.061], [8.636, 1.021, 8.842], [7.69, 8.608, 10.816], [10.21, 8.864, 8.818], [1.81, 9.638, 11.062], [2.529, 9.743, 5.864], [6.704, 2.969, 9.872], [0.84, 8.974, 7.668], [9.612, 7.373, 9.13], [9.82, 1.981, 8.196], [0.315, 0.647, 6.176], [0.4, 9.107, 10.291], [5.934, 2.507, 5.77], [5.158, 8.145, 8.535], [6.131, 9.331, 14.153], [8.386, 3.286, 11.912], [3.077, 1.27, 9.258], [4.368, 6.539, 12.122], [5.305, 6.587, 8.152], [1.377, 1.435, 13.015], [7.894, 6.068, 7.672], [4.846, 5.193, 11.463], [7.062, 10.428, 5.724], [6.533, 0.317, 10.213], [6.581, 5.103, 5.612], [7.075, 1.338, 7.922], [5.059, 8.904, 5.487], [7.426, 7.683, 5.652], [5.201, 8.532, 10.1], [2.334, 8.454, 11.95], [5.888, 9.568, 12.543], [7.554, 4.051, 10.753], [0.003, 4.905, 6.199], [1.467, 10.311, 6.949], [2.9, 5.617, 5.994], [6.392, 8.9, 7.792], [5.436, 4.038, 6.078], [5.663, 2.249, 13.136], [3.97, 3.996, 12.174], [8.997, 1.32, 10.394], [0.161, 3.307, 6.046], [8.515, 2.015, 5.873], [6.46, 5.011, 11.504], [1.11, 0.198, 12.036], [2.336, 2.558, 9.888], [4.588, 1.791, 10.882], [9.263, 1.923, 11.881], [5.738, 1.634, 9.686], [7.073, 1.446, 6.304], [10.377, 5.223, 7.798], [4.625, 1.343, 8.502], [3.629, 8.592, 6.158], [8.618, 4.92, 9.856], [6.535, 8.962, 6.153], [9.963, 1.967, 6.576], [4.356, 5.309, 8.417], [2.908, 1.904, 12.972], [9.2, 5.596, 5.478], [4.316, 2.41, 12.343], [2.894, 10.38, 10.157], [6.314, 9.376, 10.981], [9.047, 9.966, 8.534], [1.372, 5.433, 5.526], [4.016, 4.548, 5.406], [2.956, 5.472, 7.619], [5.168, 4.098, 7.693], [2.117, 0.875, 8.023], [0.354, 2.545, 12.208], [3.246, 7.139, 5.586], [9.157, 5.873, 8.651], [8.961, 0.789, 12.954], [4.543, 7.116, 23.378], [4.192, 0.79, 18.764], [1.046, 9.93, 23.333], [6.154, 10.034, 19.12], [7.55, 6.632, 16.932], [1.045, 3.31, 21.843], [4.546, 8.562, 21.856], [2.649, 8.802, 17.522], [6.297, 4.725, 21.361], [2.603, 4.455, 19.244], [8.924, 5.913, 15.039], [1.667, 5.477, 13.057], [4.544, 3.309, 21.845], [1.028, 3.376, 19.72], [7.486, 8.554, 19.706], [6.297, 9.975, 21.371], [1.044, 4.676, 23.318], [8.043, 9.929, 23.332], [8.047, 4.677, 23.318], [2.795, 4.724, 21.362], [6.358, 5.178, 14.813], [8.854, 6.244, 12.53], [4.31, 8.075, 16.63], [8.042, 1.872, 23.374], [7.271, 8.121, 14.36], [8.042, 7.116, 23.376], [7.768, 2.604, 15.564], [6.294, 5.972, 22.948], [8.968, 7.845, 16.108], [4.543, 1.87, 23.376], [1.045, 8.564, 21.858], [7.883, 4.536, 16.317], [4.95, 2.546, 17.975], [2.796, 2.195, 21.561], [9.795, 7.449, 21.566], [8.045, 8.563, 21.857], [9.794, 9.976, 21.376], [6.794, 6.942, 18.73], [6.294, 7.449, 21.565], [2.794, 9.976, 21.374], [9.794, 5.97, 22.948], [9.793, 0.728, 22.957], [2.794, 5.971, 22.948], [4.776, 8.936, 14.913], [9.855, 1.058, 19.688], [1.045, 1.872, 23.372], [0.936, 7.634, 17.986], [6.294, 0.724, 22.955], [1.656, 5.932, 10.456], [9.714, 4.582, 19.165], [6.44, 1.23, 17.883], [1.128, 5.819, 18.774], [1.244, 8.586, 19.742], [9.565, 8.07, 17.943], [6.056, 8.845, 17.53], [9.794, 2.197, 21.562], [4.549, 9.928, 23.33], [4.352, 3.446, 19.717], [4.546, 4.675, 23.318], [1.132, 0.726, 19.024], [6.269, 4.195, 17.491], [8.165, 5.737, 19.402], [4.711, 4.991, 16.226], [9.795, 4.724, 21.36], [6.293, 2.196, 21.562], [8.043, 3.311, 21.843], [2.795, 7.45, 21.566], [4.531, 8.877, 19.752], [2.728, 10.008, 19.266], [2.794, 0.726, 22.956], [9.211, 9.866, 15.718], [1.045, 7.116, 23.377], [10.188, 8.509, 13.5], [0.22, 6.38, 14.058], [8.612, 0.196, 18.555], [0.449, 7.3, 15.955], [6.646, 0.211, 14.909], [9.563, 4.26, 17.244], [1.697, 4.048, 11.095], [4.278, 4.988, 9.962], [0.838, 0.994, 14.443], [9.996, -0.236, 14.106], [3.346, 4.034, 17.453], [3.643, 6.498, 15.622], [9.35, 8.036, 11.678], [4.81, 2.756, 15.885], [8.746, 2.871, 19.587], [4.938, 6.44, 17.806], [7.486, 6.289, 13.801], [2.544, 6.692, 11.894], [8.037, 0.783, 16.631], [6.132, 2.03, 14.833]]}, "run_times": ["melt and quench of 2 cells with the learned potential PET-MAD, 64 runs (164 atoms): 2,065 to 4,685 s each on 4 vCPUs (AMD EPYC, Intel Xeon).", "r²SCAN relaxation, 128 runs (164 atoms): 97 to 764 s each on 16 vCPUs (AMD EPYC, Intel Xeon).", "HSE06 single point, 4 runs (164 atoms): 404 to 773 s each on 16 vCPUs (AMD EPYC, Intel Xeon)."]}